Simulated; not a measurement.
{"material": "amorphous Ta₇₁Al₁₈Ba₁₁ oxide", "family": "optical oxide films and glasses", "design": {"base": "Ta", "second": "Al", "second_percent": 18, "third": "Ba", "third_percent": 11, "fourth": null, "fourth_percent": 0}, "nominal_atomic_percent": {"Al": 5.71, "Ba": 3.49, "O": 68.3, "Ta": 22.5}, "method": "One cell of this glass, which learned potentials quenched from the melt and DFT then relaxed. One cell's values scatter about the glass's. Springs kept the hot anions from pairing. So fast a quench leaves more disorder than a real glass has, and the composition may really crystallise or unmix. VASP then calculated the cells in r²SCAN+rVV10 at one k-point, without spin. A cell counts as relaxed if no force is over 0.15 eV/Å. A learned potential proposes how the ions follow a strain or a field, and directions in which it slides are pinned. That can leave one cell's modulus a fifth too high. The moduli are Voigt's averages, an upper bound. Neighbours are counted within 1.32 times the cation's usual distance to its three nearest anions, and their means are over the cations. The mean bond length averages each kind of bond's median. The formation energy is from the elements' crystals and molecules, whose runs had their own cutoff and k-meshes, with no correction. The electrons' responses are plain r²SCAN's. The spectrum is of independent electrons on a finer mesh, with the empty bands raised by HSE06's shift. Tauc's line is fitted where α is 30,000 to 200,000 per cm, and no gap is given where it ends well below the cells' lowest transitions. The index is at 633 nm, from ε∞ in a finite field, with that spectrum's dispersion.", "check_against_measurements": {"summary": "Against measurements on dense films and bulk glasses of oxides and oxynitrides, this method's mean error, and its root-mean-square error in a change, were: density 1% low and 5% (45 cases); Young's modulus 18% low and 21% (29 cases); index 1% high and 3% (34 cases); dielectric constant κ 3% low and 37% (76 cases); Tauc gap 13% low and 23% (31 cases, and 1 with no value). Over amorphous materials of all sorts, they were 1% high and 2% for 50 bond lengths, and 1% high and 13% for 53 coordination numbers. No formation energy or thermal conductivity was compared.", "properties": {"density": {"bar": "met", "least_change_taken_as_resolved": "12%"}, "Young's modulus": {"bar": "missed, with an error in a change of 21% (23% among films), against a bar of 11% and 64% for predicting no change", "least_change_taken_as_resolved": "26%"}, "refractive index": {"bar": "missed, with an error in a change of 4.1% among films, against a bar of 3.5% and 19% for predicting no change", "least_change_taken_as_resolved": "7%"}, "dielectric constant κ": {"bar": "missed, with an error in a change of 37% (45% among films), against a bar of 15% and 90% for predicting no change", "least_change_taken_as_resolved": "57%"}, "Tauc gap": {"bar": "missed, with an error in a change of 23%, against a bar of 9% and 39% for predicting no change", "least_change_taken_as_resolved": "26%"}, "mean bond length": {"bar": "missed, with an error in a change of 2.7% among films, against a bar of 2% and 22% for predicting no change", "least_change_taken_as_resolved": "4%"}, "mean coordination number": {"bar": "missed, with an error in a change of 13% (15% among films), against a bar of 10% and 69% for predicting no change", "least_change_taken_as_resolved": "17%"}}}, "atoms_in_the_cell": {"Al": 6, "Ba": 3, "O": 67, "Ta": 22}, "density_g_per_cm3": 6.78, "youngs_modulus_gpa": 84.508, "mean_coordination": 5.516, "mean_bond_length_angstrom": 2.03, "formation_energy_ev_per_atom": -3.095, "static_dielectric_constant": 14.186, "refractive_index": 1.974, "tauc_gap_ev": 4.885, "bulk_modulus_gpa": 65.641, "shear_modulus_gpa": 32.871, "electronic_dielectric_constant": 3.759, "hse06_gap_between_levels_at_gamma_ev": 4.62, "failures": [], "structure_from_the_learned_potential": {"cubic_cell_side_angstrom": 11.161, "positions_angstrom": {"Al": [[7.186, 6.535, 6.091], [3.376, 2.056, 4.353], [7.298, 1.411, 8.439], [0.802, 1.174, 5.356], [3.193, 7.159, 5.138], [0.265, 7.642, 0.389]], "Ba": [[6.69, 4.536, 9.548], [10.442, 3.246, 0.692], [8.68, 8.459, 8.732]], "O": [[7.364, 8.435, 6.371], [8.18, 2.051, 2.477], [0.474, 1.295, 7.122], [2.432, 6.14, 3.977], [10.12, 7.912, 4.272], [0.52, 10.465, 5.038], [6.42, 11.071, 8.139], [7.535, 6.72, 10.473], [9.868, 10.444, 9.977], [10.404, 3.412, 6.761], [9.213, 5.016, 3.437], [4.39, 8.674, 7.884], [11.071, 7.555, 6.925], [11.159, 0.699, 1.07], [3.697, 6.085, 6.478], [8.316, 3.022, 5.015], [4.712, 7.726, 4.529], [10.32, 6.887, 1.539], [2.546, 1.32, 0.737], [6.085, 8.996, 9.929], [8.966, 1.047, 8.186], [8.684, 1.007, 0.324], [6.88, 2.0, 10.068], [4.934, 2.229, 1.019], [10.49, 9.975, 7.443], [0.19, 9.378, 0.769], [1.522, 4.93, 7.17], [2.429, 6.793, 8.827], [2.389, 2.731, 7.918], [6.711, 9.31, 3.65], [3.953, 0.839, 3.192], [7.145, 0.765, 4.968], [0.929, 4.4, 2.057], [9.169, 10.765, 2.66], [1.223, 11.018, 9.644], [5.331, 8.067, 1.495], [5.844, 2.967, 3.627], [10.989, 2.226, 9.501], [2.974, 10.042, 1.16], [6.267, 6.543, 7.693], [4.593, 6.54, 10.045], [4.329, 4.592, 8.432], [1.695, 2.71, 4.737], [6.153, 0.15, 1.372], [7.458, 6.861, 4.332], [3.885, 4.716, 0.726], [1.842, 6.854, 0.463], [4.269, 2.934, 5.754], [11.034, 7.423, 9.804], [5.099, 10.309, 5.717], [1.625, 4.464, 9.914], [10.622, 4.993, 8.686], [2.478, 8.635, 5.802], [8.981, 10.259, 5.255], [2.637, 0.597, 5.375], [6.786, 3.771, 1.056], [0.163, 4.914, 4.778], [6.671, 2.608, 7.319], [8.293, 9.22, 0.445], [3.412, 3.524, 3.195], [6.359, 4.888, 5.706], [4.487, 0.032, 10.47], [10.473, 1.578, 4.411], [8.796, 5.757, 6.361], [7.653, 7.231, 1.963], [3.425, 10.942, 7.946], [5.439, 5.627, 2.814]], "Ta": [[1.506, 10.97, 0.309], [4.474, 6.834, 8.173], [10.668, 0.369, 8.583], [4.172, 0.409, 1.404], [8.787, 1.016, 3.89], [5.95, 7.395, 3.195], [6.969, 9.949, 5.3], [3.297, 4.074, 7.03], [5.055, 3.917, 2.092], [2.839, 5.668, 10.645], [4.981, 10.292, 9.0], [3.346, 10.256, 6.235], [10.554, 9.218, 5.663], [9.614, 4.413, 5.385], [6.819, 8.069, 0.279], [6.96, 1.799, 0.832], [0.532, 3.344, 8.174], [1.664, 4.465, 3.667], [9.192, 6.802, 3.023], [9.621, 10.596, 0.771], [6.412, 3.104, 5.466], [0.575, 6.481, 8.306]]}}, "structure_relaxed_by_dft": {"cubic_cell_side_angstrom": 11.128, "positions_angstrom": {"Al": [[7.187, 6.513, 6.071], [3.377, 2.036, 4.352], [7.276, 1.385, 8.394], [0.811, 1.194, 5.364], [3.168, 7.131, 5.122], [0.277, 7.617, 0.401]], "Ba": [[6.654, 4.498, 9.508], [10.305, 3.279, 0.737], [8.676, 8.398, 8.722]], "O": [[7.402, 8.411, 6.347], [8.161, 2.045, 2.462], [0.488, 1.309, 7.127], [2.444, 6.114, 3.939], [10.058, 7.916, 4.25], [0.513, 10.472, 5.017], [6.418, 11.014, 8.04], [7.525, 6.663, 10.451], [9.83, 10.393, 9.947], [10.363, 3.396, 6.757], [9.179, 4.979, 3.406], [4.337, 8.669, 7.797], [11.02, 7.527, 6.909], [11.124, 0.72, 1.052], [3.692, 6.061, 6.461], [8.305, 2.99, 4.99], [4.693, 7.715, 4.545], [10.282, 6.864, 1.527], [2.575, 1.312, 0.733], [6.063, 8.935, 9.834], [8.941, 1.043, 8.135], [8.676, 1.004, 0.318], [6.856, 1.952, 10.024], [4.938, 2.195, 1.034], [10.469, 9.945, 7.421], [0.183, 9.352, 0.784], [1.514, 4.908, 7.144], [2.434, 6.78, 8.801], [2.398, 2.721, 7.924], [6.715, 9.293, 3.684], [3.963, 0.809, 3.21], [7.095, 0.801, 4.965], [0.936, 4.365, 2.012], [9.153, 10.747, 2.668], [1.227, 10.969, 9.609], [5.297, 8.095, 1.495], [5.85, 2.97, 3.606], [10.933, 2.215, 9.508], [2.951, 9.997, 1.186], [6.261, 6.542, 7.66], [4.598, 6.562, 10.031], [4.267, 4.622, 8.454], [1.719, 2.732, 4.772], [6.159, 0.111, 1.385], [7.431, 6.831, 4.314], [3.892, 4.68, 0.687], [1.865, 6.852, 0.478], [4.279, 2.903, 5.739], [11.019, 7.402, 9.793], [5.048, 10.278, 5.673], [1.596, 4.469, 9.87], [10.566, 4.979, 8.667], [2.401, 8.583, 5.769], [8.956, 10.315, 5.255], [2.629, 0.601, 5.368], [6.776, 3.76, 1.025], [0.175, 4.889, 4.749], [6.638, 2.603, 7.312], [8.236, 9.207, 0.434], [3.409, 3.484, 3.168], [6.36, 4.873, 5.689], [4.508, 0.015, 10.446], [10.47, 1.612, 4.394], [8.799, 5.75, 6.336], [7.61, 7.213, 1.944], [3.412, 10.934, 7.922], [5.397, 5.63, 2.791]], "Ta": [[1.501, 10.948, 0.315], [4.467, 6.829, 8.149], [10.638, 0.366, 8.584], [4.182, 0.369, 1.419], [8.769, 1.035, 3.911], [5.921, 7.406, 3.189], [6.941, 9.954, 5.338], [3.285, 4.055, 7.01], [5.056, 3.91, 2.075], [2.838, 5.66, 10.6], [4.968, 10.269, 8.946], [3.303, 10.195, 6.22], [10.519, 9.214, 5.644], [9.597, 4.389, 5.364], [6.776, 8.033, 0.256], [6.947, 1.773, 0.826], [0.527, 3.326, 8.176], [1.676, 4.441, 3.628], [9.145, 6.777, 3.014], [9.593, 10.553, 0.786], [6.391, 3.079, 5.45], [0.57, 6.455, 8.284]]}}, "run_times": ["melt and quench on the learned potential PET-MAD-S 1.6 (with VASP's single points, to correct its pressure), 6 runs (98 to 101 atoms): 7,624 to 13,702 s each on 4 vCPUs (AMD EPYC).", "r²SCAN+rVV10 relaxation in VASP, 6 runs (98 to 101 atoms): 936 to 1,885 s each on 16 vCPUs (AMD EPYC).", "r²SCAN response to a field in VASP, 4 runs (98 to 101 atoms): 1,227 to 4,126 s each on 16 vCPUs (AMD EPYC, Intel Xeon).", "r²SCAN response to a field in VASP (again, by damped steps, as the Born charges had missed their sum rule) (98 atoms): 1,628 s on 16 vCPUs (Intel Xeon).", "r²SCAN+rVV10 force constants in VASP, 4 runs (98 to 101 atoms): 769 to 1,509 s each on 16 vCPUs (AMD EPYC).", "r²SCAN+rVV10 elastic constants in VASP, 6 runs (98 to 101 atoms): 694 to 1,418 s each on 16 vCPUs (AMD EPYC, Intel Xeon).", "HSE06 levels in VASP, 4 runs (98 to 101 atoms): 307 to 357 s each on 16 vCPUs (AMD EPYC, Intel Xeon).", "r²SCAN optical spectrum in VASP, 4 runs (98 to 101 atoms): 603 to 957 s each on 16 vCPUs (AMD EPYC, Intel Xeon)."]}